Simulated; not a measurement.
{"formula": "Sr2ScSb2", "space_group": "Ibam", "property": "altermagnetism and spin splitting", "method": {"name": "r²SCAN+rVV10", "program": "dft", "known_error": "Its classing of a given order agreed with a second analysis for all 137 antiferromagnets in our tests, so it is as sure as the calculated order and structure."}, "notes": ["The values leave out spin–orbit coupling.", "The remaining notes are on the crystal's structure and ground state.", "r²SCAN+rVV10 can choose the wrong magnetic order, or give one to a crystal that really has none."], "caution": "The crystal's structure or ground state is in some doubt; see the notes after the results.", "structure": {"cell": {"a": 7.57, "b": 13.658, "c": 6.709}, "sites": [["Sr", "8j", 0.173, 0.3545, 0], ["Sc", "4a", 0, 0, 0.25], ["Sb", "8j", 0.2336, 0.1137, 0]], "relaxed_in": "r²SCAN+rVV10", "starting_structure": "a calculated one from the Alexandria database"}, "values": {"is_altermagnet": false, "largest_spin_moment_within_a_sphere_μB": 0.55}, "ground_state": {"method": "r²SCAN+rVV10", "program": "dft", "energy_above_hull_meV_per_atom": 74, "magnetic_order": "antiferromagnetic"}, "notes_on_the_results": {"notes": ["In the calculated order, spins are parallel out to 7.57 Å, and opposed in all of the Sc–Sc pairs at 7.81 Å and in none at 8.28 Å. The real crystal's pattern can be another.", "It isn't an altermagnet, since a translation takes one spin's atoms to the other's, which makes the two spins' bands the same at every k-point. None of the orders that were searched is one.", "The remaining notes are on the crystal's structure and ground state.", "Calculated moments can open a gap as narrow as this crystal's in one that is really a metal, as r²SCAN's do in TaSe₂, though a real gap may also be wider."]}}